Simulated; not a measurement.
{"formula": "MgIrPdGa", "space_group": "Pmmm", "property": "Mössbauer parameters", "of": {"nucleus": "193Ir"}, "method": {"name": "r²SCAN", "program": "dft", "known_error": "These runs use's own PAW data, which differ from the ground state's."}, "notes": ["Spin–orbit coupling is left out, which can move the gradients at and beside Ir. In our tests it moved some heavy elements' by next to nothing, and Bi's in Bi₂Se₃ by over half."], "values": {"sites": {"Ir": {"isomer_shift_mm_per_s": -0.74, "quadrupole_splitting_mm_per_s": -0.73, "Vzz_1e21_V_per_m2": -4.73, "asymmetry": 0.05, "Vzz_axis": "along a"}}}, "structure": {"cell": {"a": 3.044, "b": 4.273, "c": 4.427}, "sites": [["Mg", "1a", 0, 0, 0], ["Ir", "1d", 0.5, 0, 0.5], ["Pd", "1f", 0.5, 0.5, 0], ["Ga", "1g", 0, 0.5, 0.5]], "relaxed_in": "r²SCAN", "starting_structure": "a calculated one from the Alexandria database"}, "ground_state": {"method": "r²SCAN", "program": "dft", "energy_above_hull_meV_per_atom": 0, "magnetic_order": "none"}, "notes_on_the_results": {"notes": ["The parameters are for atoms at rest. Velocities are for the γ ray of 73 keV. The splitting has the sign of eQVzz, for the ground level's tabulated quadrupole moment Q of +751 mb (Stone, IAEA, INDC(NDS)-0833, 2021).", "By Löwdin's projections in the DFT code, Ir's d orbitals hold 8.37 electrons, and dxy + dx²−y² − (dxz + dyz)/2 − dz² is +0.11, with z along the axis of Vzz. These counts move charge from anions to cations, so they compare only between sites with like neighbours, and to about 0.03 electron. A positive imbalance makes Vzz more positive, but uneven p orbitals, which aren't counted, often outweigh it.", "The isomer shift is against Ir metal, from the density at the nucleus by a straight line that is fitted to the measured shifts of 7 sites. So few sites make the known error itself unsure, and five of them are complex ions, which we calculated in salts of our own choice."]}, "run_times": {"this_property": ["r²SCAN single point with electric field gradients (4 atoms, 16,848 k-points): 2.5 min on 4 vCPUs (Intel Xeon).", "r²SCAN single point with electric field gradients on a coarser k-mesh as a check (4 atoms, 6,720 k-points): 95 s on 4 vCPUs (Intel Xeon).", "r²SCAN single point (4 atoms, 3,630 k-points): 37 s on 4 vCPUs (AMD EPYC).", "Together these used 19 vCPU-minutes."]}}